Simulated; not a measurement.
{"formula": "YFe3Ge2", "space_group": "P6_3/mmc", "property": "Bader charges", "method": {"name": "r²SCAN, with Bader's analysis of the density", "program": "our DFT code", "known_error": "In our tests on over 100 crystals, our DFT code's and VASP's mean charges of an element differed by 0.01 e in the median, and by about 0.3 e at most, in perchlorates, where our DFT code's match a calculation with all the electrons."}, "notes": ["Sites are numbered by element in the order of the structure's list, and are given only where an element's atoms differ by 0.05 e or more.", "A Bader charge is not an oxidation state: in a salt it's usually smaller, and in an alloy it also counts how the atoms share the space.", "Our own script averages the atoms' charges, and gives any maximum of the density on a bond between two like atoms of a non-metal or metalloid to those atoms.", "Electrons between the atoms, as in an electride, count as an atom's unless the density has a maximum there.", "The remaining notes are on the crystal's structure and ground state.", "r²SCAN puts the magnetic metals Cr, Fe and Co too low in energy beside many of their compounds, so one that has been made can seem unstable, most of all where that element is among its competing phases.", "r²SCAN can give a metal moments that are too large, or that the real one lacks, and can choose the wrong order."], "caution": "The crystal's structure or ground state is in some doubt; see the notes after the results.", "structure": {"cell": {"a": 4.027, "c": 13.624}, "sites": [["Y", "2b", 0, 0, 0.25], ["Fe", "2a", 0, 0, 0], ["Fe", "4f", "1/3", "2/3", 0.0684], ["Ge", "4f", "1/3", "2/3", 0.6136]], "relaxed_in": "r²SCAN", "starting_structure": "a calculated one from the Open Quantum Materials Database"}, "values": {"mean_charges_e": {"Y": 1.67, "Fe": 0.04, "Ge": -0.9}, "charges_of_unlike_sites_e": {"Fe1": 0.24, "Fe2": -0.06}, "mean_basin_volumes_Å3": {"Y": 16.1, "Fe": 13.0, "Ge": 20.4}}, "ground_state": {"method": "r²SCAN", "program": "our DFT code", "energy_above_hull_meV_per_atom": 17, "magnetic_order": "antiferromagnetic", "kind_of_order_is_decided_in_this_method": false}, "notes_on_the_results": {"notes": ["The remaining notes are on the crystal's structure and ground state.", "The magnetic order is undecided, since the lowest states are too close to rank with confidence."]}, "run_times": {"this_property": ["Our DFT code, r²SCAN single point with Bader charges (12 atoms, 576 k-points, spin-polarised): 24 s on 16 vCPUs (AMD EPYC)."]}}